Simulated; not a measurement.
{"formula": "VO2", "space_group": "Pbca", "property": "magnetic ground state among collinear orders", "method": {"name": "r²SCAN", "program": "dft", "known_error": "On oxides and halides that come out as metals without a U in our tests, it told rightly whether a magnet has a net moment or is an antiferromagnet in 25 of 44, and gave moments to 32 of 38 that have no magnetic order. Its competing phases and elements may have used any of our builds. Put on one zero, their energies agreed within 0.13 meV per atom in nine of ten, but about one magnetic run in fifty ended in another state."}, "notes": ["The moments are spins alone, and a site's is that within a sphere whose radius is about 0.4 of its atom's shortest bond.", "A label such as O1 counts that element's sites, in the structure's order.", "The polarisation is averaged over about 0.1 eV.", "A real form can lie above another if it is made at high pressure or temperature. DFT can also misrank two forms, as r²SCAN puts rutile above anatase, and hcp Co above bcc.", "Without a U, r²SCAN can turn an insulating oxide or halide with moments into a metal.", "r²SCAN can give a metal moments that are too large, or that the real one lacks, and can choose the wrong order."], "caution": "Some of these results are doubtful; see the notes after them.", "structure": {"cell": {"a": 5.088, "b": 9.044, "c": 5.31}, "sites": [["V", "8c", 0.1473, 0.1288, 0.0922], ["O", "8c", 0.0305, 0.7266, 0.1159], ["O", "8c", 0.1902, 0.5068, 0.3605]], "relaxed_in": "r²SCAN", "starting_structure": "a calculated one from the Materials Project"}, "values": {"magnetic_order": "ferromagnetic", "kind_of_order_is_decided_in_this_method": true, "net_moment_μB_per_formula_unit": 1.0, "magnetisation_T": 0.38, "site_moments_μB": {"V": 0.81, "O1": -0.04, "O2": -0.08}, "spin_polarisation_at_fermi_level_percent": 100, "whole_band_gap_of_the_insulating_spin_eV": 2.97, "list_of_orders": [{"order": "parallel spins", "energy_meV_per_magnetic_atom": 0}, {"order": "spins opposed in none of the V–V pairs at 2.94 Å, half at 3.05 Å, half at 3.44 Å, none at 3.50 Å and half at 3.68 Å", "energy_meV_per_magnetic_atom": 28}, {"order": "spins opposed in none of the V–V pairs at 2.94 Å, half at 3.05 Å, half at 3.44 Å, half at 3.50 Å and half at 3.68 Å", "energy_meV_per_magnetic_atom": 38}, {"order": "spins opposed in none of the V–V pairs at 2.94 Å, none at 3.05 Å, all at 3.44 Å, all at 3.50 Å and none at 3.68 Å", "energy_meV_per_magnetic_atom": 38}, {"order": "spins opposed in none of the V–V pairs at 2.94 Å, all at 3.05 Å, all at 3.44 Å, none at 3.50 Å and all at 3.68 Å", "energy_meV_per_magnetic_atom": 47}]}, "ground_state": {"method": "r²SCAN", "program": "dft", "energy_above_hull_meV_per_atom": 16}, "notes_on_the_results": {"notes": ["By their coarse meshes of k-points, the list's energies can be several meV off.", "The crystal lies 16 meV per atom above another structure of this formula, a measured one (COD 1530870) in space group C2/m.", "The pairs that O bridges at over 140° are V–O–V at 3.68 Å (161°).", "This is the lowest state found from 12 collinear starts. The list's distances and energies, per V, are from rougher runs with fewer k-points, on the structure relaxed from parallel spins. With the two compared states relaxed and with the full k-points, the best other state lies 26 meV per V higher. The list leaves out further states, from +47 up.", "It is a half-metal, with its gap in the minority spin."]}}